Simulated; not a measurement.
{"material": "amorphous SiO₂/largely crystalline HfO₂ with an oxide layer of 75% Ta and 25% Sc", "family": "dipole layers between amorphous silica and largely crystalline hafnia", "design": {"dopant": "Sc", "codopant": "Ta", "share": 75}, "added_cations_1e14_per_cm2": {"Sc": 1.81, "Ta": 5.44}, "method": "Learned potentials made this structure. NEP89 quenched the two films, and PET-MAD relaxed them, and then, with every mass set to 25 u, melted the middle of the stack at 5000 K, held it at 3200 K for 4.5 ps, cooled it to 1400 K in 9 ps and then to 100 K, and relaxed it. r²SCAN at 500 eV (PAW, Γ point, dipole correction) then relaxed it for up to 12 steps, towards 0.12 eV/Å. Atoms tagged 0 stayed where the potentials put them, and those tagged 2 moved as one body. The undoped stacks' and crystalline oxides' values were calculated beforehand in the DFT code, with the same PAW files. A threshold shift is the vacuum step of a blank, which is the same stack with a layer of HfO₂, less this stack's.", "check_against_measurements": "This method missed its check: for six elements, differences between mean shifts were 0.32 V off, where 0.25 was allowed and predicting no change gives 0.44. That supports a large change's direction, and not its size. The other quantities are unchecked. Measured with Sc alone, in other stacks: −0.05 V for a whole film of its oxide, with fixed charge taken out (Adachi et al., ECS Transactions 11(4), 157, 2007).", "limits": "There is no silicon channel, gate metal or fixed charge, and the layer was put at the interface by hand. The potentials have no explicit long-range electrostatics. PET-MAD's energies favour large dipoles more than r²SCAN's do, so it probably exaggerates differences between layers. The slab's free faces can set its gap. The melt's height is fixed by an assumed volume for each oxide, which the added thickness mostly repeats.", "note": "This is one small glass. Its step scatters from glass to glass by 0.6 to 1.2 V, depending on the layer, so only the mean of many is a prediction. A state's shares are as the DFT code divides it among the atoms, and another division would give other shares.", "zero_of_the_shifts": "The blank only adds HfO₂ to HfO₂, which should shift nothing, yet its vacuum step lies 0.26 ± 0.05 V from that of the stack with no layer, for an unknown cause. So the zero of these shifts is unsure by about that much, and those from the blank were mostly more negative than the measured ones. This layer's mean shift is negative from the blank and positive from the stack with no layer, so the calculation doesn't show which way it moves a threshold.", "threshold_shift_of_all_cells_V": {"mean": -0.075, "standard_error": 0.071, "cells": 124, "mean_from_the_stack_with_no_layer": 0.193}, "r2SCAN": {"vacuum_step_hafnia_less_silica_eV": -1.442, "slab_gap_eV": 3.917, "highest_filled_state_shares": {"Si": 0.03, "O": 0.95, "Hf": 0.01, "Sc": 0.01, "Ta": 0.0}, "lowest_empty_state_shares": {"Si": 0.01, "O": 0.34, "Hf": 0.04, "Sc": 0.01, "Ta": 0.61}, "threshold_shift_V": -0.863, "largest_force_left_eV_per_angstrom": 0.098, "dopants": {"Sc": {"effective_coordination_number": 3.93, "oxygen_bond_angstrom": 2.025, "share_of_its_oxygens_on_Si": 0.55, "share_of_its_oxygens_on_Hf": 0.64}, "Ta": {"effective_coordination_number": 5.15, "oxygen_bond_angstrom": 1.948, "share_of_its_oxygens_on_Si": 0.36, "share_of_its_oxygens_on_Hf": 0.61}}, "Si_O_Si_bridges": 39, "oxygens_on_one_Si": 17, "O_O_bonds": 0}, "structure_from_the_learned_potentials": {"cell_angstrom": [10.5, 10.5, 30.0], "elements": "Si O Si Si Si O O Si O O Si O O O O O Si O Si O O O O Si O Si Si O O O O Si O O O Si Si Si O O O Si Si Si Si O Si O O O O O O Si O O Si O O O O O O O O O Si O O Si O O Hf Hf O O O O Hf O Hf O O O O O O O Hf O O O O Hf Hf O O O Hf Hf O O Hf Hf O O O Hf O O O O O O O Hf Hf O Hf O O O O O O O O Hf O Hf O Hf Hf O O Hf O Hf O Hf O Hf Hf O Sc O O O O O O O Ta O O Ta Ta Ta O O O O Sc O O O O Ta Ta O", "tags": "00010100000110000111010101100011010000111011011010101100001101001110101121222121112211121121222212212221221122112221221111221112121121122122111111111111111111111111111111", "positions_angstrom": [[4.517, 4.554, 6.459], [3.075, 4.313, 7.152], [4.161, 9.939, 6.476], [5.893, 5.78, 13.657], [8.043, 7.101, 6.542], [4.272, 0.779, 10.488], [4.951, 3.144, 5.802], [3.866, 0.668, 8.957], [1.1, 3.578, 8.819], [8.564, 9.489, 8.908], [5.426, 1.963, 6.819], [9.442, 0.712, 10.797], [8.323, 2.231, 12.61], [9.339, 2.092, 8.547], [1.422, 2.11, 6.712], [8.844, 5.83, 5.945], [1.598, 0.598, 7.292], [4.81, 8.134, 11.342], [4.166, 1.787, 11.769], [7.307, 9.546, 11.177], [9.036, 8.365, 6.604], [4.698, 5.637, 12.387], [6.899, 2.22, 7.385], [9.795, 9.305, 15.784], [2.257, 0.732, 8.771], [4.634, 6.619, 10.939], [8.807, 9.762, 10.541], [7.51, 6.721, 8.039], [4.508, 1.939, 8.173], [8.569, 0.456, 6.65], [0.857, 7.204, 12.779], [0.176, 8.688, 12.824], [5.689, 4.797, 7.566], [2.12, 4.885, 12.888], [2.621, 10.382, 6.257], [6.006, 6.187, 8.338], [9.541, 4.578, 6.661], [8.461, 1.982, 7.166], [3.202, 5.9, 10.612], [5.767, 6.106, 9.926], [9.746, 8.762, 11.468], [9.264, 9.726, 7.44], [3.268, 4.765, 11.804], [1.113, 5.898, 13.697], [1.624, 3.633, 7.266], [1.255, 9.879, 12.905], [1.578, 0.925, 13.361], [5.227, 0.574, 6.004], [4.791, 9.325, 13.723], [0.638, 4.596, 6.401], [2.977, 1.261, 12.671], [5.017, 7.252, 7.617], [9.898, 8.773, 14.255], [5.753, 9.948, 14.913], [9.304, 4.631, 8.294], [4.519, 5.859, 5.468], [5.155, 7.275, 5.991], [0.322, 10.137, 7.485], [5.713, 8.951, 16.233], [6.531, 4.367, 13.8], [6.736, 7.377, 5.607], [10.256, 5.042, 14.001], [4.384, 8.617, 5.569], [4.37, 9.854, 8.115], [6.752, 7.022, 12.977], [9.854, 3.341, 10.766], [9.622, 2.03, 11.752], [8.979, 3.137, 6.144], [1.815, 6.319, 15.096], [10.008, 3.449, 9.179], [3.69, 3.325, 11.309], [8.706, 5.158, 18.914], [3.595, 2.856, 23.012], [1.886, 6.601, 20.31], [8.838, 1.445, 22.527], [3.597, 1.484, 24.486], [1.848, 3.974, 22.71], [3.557, 0.167, 20.36], [0.096, 2.86, 23.007], [7.117, 2.373, 20.933], [5.652, 0.965, 20.512], [3.558, 5.348, 19.998], [5.344, 1.446, 22.526], [3.593, 6.744, 24.457], [7.809, 5.23, 16.19], [3.246, 7.584, 16.763], [9.088, 0.016, 18.549], [1.85, 9.231, 22.698], [5.26, 6.717, 20.36], [1.783, 1.217, 14.932], [7.096, 4.304, 24.531], [3.668, 2.861, 17.171], [3.592, 4.302, 24.532], [0.099, 8.114, 22.978], [5.344, 5.452, 24.096], [8.844, 3.971, 22.715], [7.295, 10.36, 20.419], [3.602, 9.54, 24.516], [8.849, 0.19, 24.104], [0.111, 9.293, 19.167], [5.344, 3.972, 22.72], [0.098, 4.304, 24.525], [7.098, 8.111, 22.982], [5.34, 1.446, 17.235], [0.095, 6.744, 24.45], [5.341, 6.699, 22.504], [3.361, 2.808, 20.813], [8.925, 6.666, 20.351], [5.353, 9.229, 22.701], [1.848, 6.704, 22.5], [8.412, 8.784, 16.38], [10.24, 6.028, 16.534], [7.093, 1.486, 24.488], [0.1, 9.542, 24.516], [0.098, 1.485, 24.477], [8.807, 1.214, 20.428], [3.6, 8.111, 22.98], [7.093, 6.744, 24.459], [8.819, 1.693, 17.009], [5.491, 10.374, 18.67], [1.845, 2.876, 18.861], [1.819, 8.072, 18.849], [8.84, 6.7, 22.501], [7.102, 9.541, 24.522], [6.222, 5.062, 19.754], [3.521, 7.788, 20.928], [0.131, 7.906, 20.82], [1.847, 5.452, 24.089], [10.361, 3.422, 16.942], [7.093, 2.858, 23.013], [0.145, 2.698, 20.835], [7.407, 9.184, 18.002], [8.845, 5.452, 24.091], [0.17, 5.413, 20.528], [7.079, 7.53, 20.828], [5.351, 0.19, 24.105], [1.852, 1.448, 22.525], [10.499, 3.979, 19.093], [8.848, 9.229, 22.699], [1.851, 0.19, 24.102], [0.118, 0.109, 20.7], [1.793, 1.36, 20.408], [3.514, 9.518, 18.682], [9.989, 0.401, 16.025], [2.088, 1.49, 16.805], [8.972, 8.048, 18.933], [4.768, 7.88, 18.739], [1.586, 0.23, 18.59], [9.096, 2.495, 18.881], [6.825, 3.109, 17.424], [7.124, 9.776, 13.993], [6.792, 7.026, 17.72], [6.941, 4.912, 17.966], [0.479, 8.636, 16.775], [7.2, 0.563, 17.044], [1.364, 6.886, 16.9], [5.05, 7.05, 16.774], [6.255, 8.796, 12.548], [3.622, 0.234, 17.068], [5.54, 1.043, 15.192], [4.95, 5.241, 17.519], [5.202, 6.406, 14.969], [6.875, 2.408, 13.808], [1.534, 5.566, 18.344], [0.434, 1.862, 12.686], [5.557, 1.838, 12.489], [8.505, 2.785, 15.29], [9.401, 4.492, 15.622], [3.67, 3.646, 19.029], [5.109, 2.403, 19.137]]}, "structure_after_r2SCAN": {"cell_angstrom": [10.5, 10.5, 30.0], "elements": "Si O Si Si Si O O Si O O Si O O O O O Si O Si O O O O Si O Si Si O O O O Si O O O Si Si Si O O O Si Si Si Si O Si O O O O O O Si O O Si O O O O O O O O O Si O O Si O O Hf Hf O O O O Hf O Hf O O O O O O O Hf O O O O Hf Hf O O O Hf Hf O O Hf Hf O O O Hf O O O O O O O Hf Hf O Hf O O O O O O O O Hf O Hf O Hf Hf O O Hf O Hf O Hf O Hf Hf O Sc O O O O O O O Ta O O Ta Ta Ta O O O O Sc O O O O Ta Ta O", "tags": "00010100000110000111010101100011010000111011011010101100001101001110101121222121112211121121222212212221221122112221221111221112121121122122111111111111111111111111111111", "positions_angstrom": [[4.517, 4.554, 6.459], [3.075, 4.313, 7.152], [4.161, 9.939, 6.476], [5.512, 5.917, 13.448], [8.043, 7.101, 6.542], [4.223, 0.81, 10.504], [4.951, 3.144, 5.802], [3.866, 0.668, 8.957], [1.1, 3.578, 8.819], [8.564, 9.489, 8.908], [5.426, 1.963, 6.819], [9.092, 0.771, 10.817], [7.835, 2.49, 12.369], [9.339, 2.092, 8.547], [1.422, 2.11, 6.712], [8.844, 5.83, 5.945], [1.598, 0.598, 7.292], [4.456, 8.183, 11.079], [3.736, 1.878, 11.653], [7.025, 9.578, 10.98], [9.036, 8.365, 6.604], [4.367, 5.674, 12.172], [6.899, 2.22, 7.385], [9.434, 9.217, 15.743], [2.257, 0.732, 8.771], [4.368, 6.648, 10.726], [8.585, 9.789, 10.52], [7.51, 6.721, 8.039], [4.508, 1.939, 8.173], [8.569, 0.456, 6.65], [0.536, 7.18, 12.812], [-0.14, 8.665, 12.833], [5.689, 4.797, 7.566], [1.819, 4.917, 12.666], [2.621, 10.382, 6.257], [6.006, 6.187, 8.338], [9.541, 4.578, 6.661], [8.461, 1.982, 7.166], [2.948, 5.933, 10.345], [5.642, 6.117, 9.899], [9.465, 8.782, 11.47], [9.264, 9.726, 7.44], [2.952, 4.817, 11.559], [0.82, 5.805, 13.619], [1.624, 3.633, 7.266], [0.912, 9.874, 12.955], [1.173, 0.968, 13.235], [5.227, 0.574, 6.004], [4.38, 9.492, 13.415], [0.638, 4.596, 6.401], [2.356, 1.338, 12.222], [5.017, 7.252, 7.617], [9.505, 8.718, 14.213], [5.324, 10.039, 14.652], [9.304, 4.631, 8.294], [4.519, 5.859, 5.468], [5.155, 7.275, 5.991], [0.322, 10.137, 7.485], [5.203, 9.064, 15.964], [6.196, 4.543, 13.708], [6.736, 7.377, 5.607], [9.983, 4.89, 13.892], [4.384, 8.617, 5.569], [4.37, 9.854, 8.115], [6.381, 7.133, 12.74], [9.77, 3.353, 10.757], [9.225, 2.119, 11.722], [8.979, 3.137, 6.144], [1.527, 6.112, 15.055], [10.008, 3.449, 9.179], [3.348, 3.378, 11.042], [8.14, 4.977, 18.693], [2.964, 2.435, 22.884], [1.288, 6.255, 20.199], [8.207, 1.024, 22.398], [2.966, 1.062, 24.358], [1.216, 3.552, 22.581], [2.975, -0.172, 20.189], [-0.535, 2.438, 22.879], [6.506, 1.986, 20.807], [5.018, 0.633, 20.32], [3.026, 5.006, 19.909], [4.712, 1.024, 22.398], [2.961, 6.322, 24.329], [7.504, 5.103, 15.981], [2.716, 7.78, 16.651], [8.663, -0.156, 18.411], [1.219, 8.809, 22.57], [4.646, 6.48, 20.199], [1.57, 1.366, 14.734], [6.464, 3.883, 24.402], [3.056, 2.814, 17.141], [2.96, 3.88, 24.404], [-0.533, 7.692, 22.85], [4.712, 5.03, 23.968], [8.212, 3.55, 22.587], [6.708, 10.042, 20.04], [2.97, 9.118, 24.388], [8.217, -0.232, 23.976], [-0.463, 8.955, 19.058], [4.712, 3.55, 22.592], [-0.534, 3.883, 24.396], [6.467, 7.689, 22.854], [4.738, 1.387, 17.071], [-0.537, 6.322, 24.322], [4.71, 6.277, 22.376], [2.711, 2.398, 20.736], [8.294, 6.382, 20.181], [4.721, 8.807, 22.573], [1.216, 6.282, 22.372], [7.94, 9.056, 16.256], [9.895, 5.767, 16.419], [6.461, 1.064, 24.359], [-0.532, 9.12, 24.388], [-0.534, 1.064, 24.349], [8.226, 0.943, 20.252], [2.968, 7.69, 22.851], [6.461, 6.323, 24.33], [8.42, 1.428, 16.866], [4.838, 10.167, 18.43], [1.176, 2.5, 18.788], [1.24, 7.718, 18.742], [8.208, 6.279, 22.372], [6.471, 9.119, 24.393], [5.622, 4.968, 19.358], [2.887, 7.418, 20.809], [-0.469, 7.535, 20.678], [1.216, 5.03, 23.96], [9.918, 3.149, 16.824], [6.461, 2.436, 22.885], [-0.534, 2.32, 20.687], [6.839, 9.156, 17.934], [8.214, 5.03, 23.962], [-0.437, 5.073, 20.387], [6.471, 7.217, 20.728], [4.719, -0.232, 23.977], [1.22, 1.026, 22.396], [9.857, 3.684, 18.976], [8.216, 8.807, 22.57], [1.219, -0.232, 23.974], [-0.495, -0.26, 20.606], [1.179, 0.945, 20.29], [2.92, 9.305, 18.366], [9.904, 0.283, 16.017], [1.417, 1.361, 16.632], [8.315, 7.867, 18.844], [4.248, 7.673, 18.604], [1.022, -0.136, 18.481], [8.398, 2.308, 18.704], [6.008, 3.147, 17.099], [6.717, 9.856, 13.768], [6.297, 7.1, 17.329], [6.331, 4.884, 17.581], [-0.068, 8.339, 16.734], [6.651, 0.644, 17.177], [0.974, 6.649, 16.85], [4.552, 7.169, 16.478], [5.867, 8.895, 12.293], [2.999, 0.2, 16.886], [5.175, 1.095, 15.075], [4.512, 5.342, 16.942], [4.709, 6.634, 14.633], [6.458, 2.565, 13.71], [1.117, 5.248, 18.228], [-0.144, 1.824, 12.836], [4.937, 2.061, 12.636], [8.067, 2.583, 15.187], [9.056, 4.285, 15.464], [2.972, 3.302, 19.013], [4.522, 2.172, 19.059]]}, "run_times": ["melt and quench of 2 cells with the learned potential PET-MAD, 64 runs (170 atoms): 2,195 to 5,505 s each on 4 vCPUs (AMD EPYC, Intel Xeon).", "r²SCAN relaxation, 126 runs (170 atoms): 146 to 971 s each on 16 vCPUs (AMD EPYC, Intel Xeon).", "HSE06 single point, 4 runs (170 atoms): 446 to 531 s each on 16 vCPUs (AMD EPYC)."]}